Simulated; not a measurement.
{"formula": "Ag3Au8In", "space_group": "P2/m", "property": "relaxed structure and formation energy", "method": {"name": "r²SCAN", "program": "dft", "known_error": "On alloys and other crystals with few anions or none in our tests, it missed measured formation enthalpies by 0.05 eV per atom and volumes by 1.5% on average. Its competing phases and elements may have used any of our builds. Put on one zero, their energies agreed within 0.13 meV per atom in nine of ten, but about one magnetic run in fifty ended in another state."}, "notes": ["A learned potential took the relaxation's first steps, and DFT finished it. No distortion of lower symmetry was looked for, except any that an order of spins or orbitals brings, so the crystal may be unstable against one.", "The values with spin–orbit coupling rest on a further run, with no atom moved. All the others leave it out.", "The hull is built from a list of measured and predicted phases of these elements, in the same method. Most of those were relaxed by a learned potential and then loosely by DFT, which in a few left the potential's cell as it was.", "In our tests the cohesive energies of 22 transition metals missed by 0.4 eV per atom on average, and a compound carries its elements' errors in proportion.", "The states at the Fermi level are averaged over about 0.1 eV.", "A label such as Ag1 counts that element's sites, in the structure's order.", "The formation energy is relative to fcc Ag, fcc Au and tetragonal In.", "Our list of phases has no other structure of this formula, so none was compared."], "structure": {"cell": {"a": 5.081, "b": 5.874, "c": 7.133, "beta": 90.28}, "sites": [["Ag", "1a", 0, 0, 0], ["Ag", "2m", 0.3351, 0, 0.3327], ["Au", "2j", 0.5, 0.2474, 0], ["Au", "2n", 0.3323, 0.5, 0.3353], ["Au", "4o", 0.1662, 0.2467, 0.6662], ["In", "1b", 0, 0.5, 0]], "relaxed_in": "r²SCAN", "before_relaxation": {"source": "a calculated one from the Alexandria database", "space_group": "P2/m", "cell": {"a": 5.085, "b": 6.026, "c": 7.158, "beta": 90.24}, "sites": [["Ag", "1a", 0, 0, 0], ["Ag", "2m", 0.3341, 0, 0.3324], ["Au", "2j", 0.5, 0.2472, 0], ["Au", "2n", 0.333, 0.5, 0.335], ["Au", "4o", 0.1668, 0.2463, 0.6658], ["In", "1b", 0, 0.5, 0]]}}, "values": {"formation_energy_eV_per_atom": -0.086, "energy_above_hull_meV_per_atom": 13, "cohesive_energy_eV_per_atom": 3.29, "band_gap_eV": 0.0, "states_at_fermi_level_per_eV_per_atom": 0.26, "unenhanced_sommerfeld_coefficient_mJ_per_K2_per_mol_of_atoms": 0.62, "density_g_per_cm3": 15.71, "volume_Å3_per_atom": 17.74, "magnetic_order": "none", "formation_energy_with_spin_orbit_eV_per_atom": -0.084, "band_gap_with_spin_orbit_eV": 0.0, "states_at_fermi_level_with_spin_orbit_per_eV_per_atom": 0.27, "dimensions_of_bonding": 3, "is_polar": false, "nearest_neighbours_Å": {"Au–Au": 2.9, "Ag–Ag": 2.91, "Au–In": 2.92}, "neighbours": {"Ag1": "2 Ag at 2.91 Å, 8 Au (4 at 2.92 and 4 at 2.93 Å) and 2 In at 2.94 Å [cuboctahedron]", "Ag2": "2 Ag at 2.91 Å and 10 Au at 2.91 to 2.94 Å [cuboctahedron]", "Au1": "6 Au at 2.91 to 2.97 Å, 4 Ag (2 at 2.91 and 2 at 2.93 Å) and 2 In at 2.94 Å [cuboctahedron]", "Au2": "9 Au at 2.90 to 2.95 Å, 1 In at 2.92 Å and 2 Ag at 2.94 Å [cuboctahedron]", "Au3": "7 Au at 2.90 to 2.98 Å, 4 Ag (3 at 2.92 and 1 at 2.93 Å) and 1 In at 2.94 Å [cuboctahedron]", "In": "10 Au (2 at 2.92 and 8 at 2.94 Å) and 2 Ag at 2.94 Å [cuboctahedron]"}, "lowest_mixture_of_other_formulas": [{"formula": "AgAu3", "space_group": "Pm-3m", "share_of_atoms": 0.556, "formation_energy_eV_per_atom": -0.06, "structure_is_from": "the Materials Project"}, {"formula": "Ag2Au3", "space_group": "P4/m", "share_of_atoms": 0.278, "formation_energy_eV_per_atom": -0.071, "structure_is_from": "OQMD"}, {"formula": "AuIn", "space_group": "Cmcm", "share_of_atoms": 0.167, "formation_energy_eV_per_atom": -0.28, "structure_is_from": "our own calculations"}], "energy_above_that_mixture_meV_per_atom": 13}, "notes_on_the_results": {"notes": ["The relaxed crystal is itself among the listed phases, one from Alexandria.", "No lower state came from starting with parallel spins."]}, "run_times": {"relaxation_and_ground_state": ["The learned potential PET-MAD, first guess at the structure, which DFT may not use (12 atoms): 12 s on 4 vCPUs (Intel Xeon).", "r²SCAN single point, 2 runs (12 atoms): 10 s (48 k-points, spin-polarised) and 15 s (144 k-points, light settings) on 4 vCPUs (AMD EPYC).", "r²SCAN single point, 3 runs (12 atoms): from 10 s (144 k-points, spin-polarised, light settings) to 15 s (420 k-points) on 16 vCPUs (AMD EPYC), summing to 36 s.", "r²SCAN relaxation, 2 runs (12 atoms): 16 s (180 k-points, 6 steps) and 36 s (420 k-points, 7 steps) on 16 vCPUs (AMD EPYC).", "r²SCAN single point with band energies (12 atoms, 200 k-points, bands at 311 k-points): 19 s on 16 vCPUs (AMD EPYC).", "r²SCAN single point with density of states (12 atoms, 96 k-points, 768-point k-mesh for the density of states): 17 s on 16 vCPUs (AMD EPYC).", "r²SCAN+SOC single point with density of states (12 atoms, 96 k-points, 768-point k-mesh for the density of states): 57 s on 16 vCPUs (AMD EPYC).", "Together these used 51 vCPU-minutes."]}}